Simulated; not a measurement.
{"property": "core-level binding energies and their shifts (XPS)", "surface": "amorphous InGaZnO₄ with 6.9 OH per nm²", "species": "What this step leaves on the surface.", "step": "Co-reactant's ligand exchange, on amorphous InGaZnO₄ with 6.9 OH per nm²: first HfCl₄ binds at O–H and loses Cl as HCl; and in this step H₂O replaces the grafted group's Cl with OH, releasing HCl", "equation": "O–HfCl₃* + H₂O → O–HfCl₂(OH)* + HCl", "notation": "A star marks what is bound to the surface. The atoms before a grafted atom count the surface's hydrogens that its ligands have taken, and it may be bonded to more.", "molecules": ["HfCl₄, hafnium tetrachloride", "H₂O, water", "HCl, hydrogen chloride"], "structure_from": "r²SCAN+rVV10 in our DFT code relaxed it, after a search with a learned potential. Nothing here shows that the step occurs, and the product may have lower forms.", "series": ["Core levels after a step on several surfaces: first HfCl₄ binds at X–H and loses Cl as HCl; and in this step H₂O replaces the grafted group's Cl with OH, releasing HCl, changing the surface", "Core levels after a step on amorphous InGaZnO₄ with 6.9 OH per nm²: first MCl₄ binds at O–H and loses Cl as HCl; and in this step H₂O replaces the grafted group's Cl with OH, releasing HCl, changing the central atom M", "Core levels after a step on amorphous InGaZnO₄ with 6.9 OH per nm²: first HfL₄ binds at O–H and loses L as HL; and in this step H₂O replaces the grafted group's L with OH, releasing HL, changing the ligand L"], "slab": "The slab was cut from a glass that the learned potential PET-MAD-S 1.6 quenched from the melt, and that r²SCAN+rVV10 relaxed to zero stress. Its lower part is held, and carries three split water molecules. That potential placed the water, and annealed the slab, and r²SCAN+rVV10 then chose among several forms. Here its cell has 56 O, 12 Zn, 12 In, 12 Ga, 14 H, Hf and 2 Cl in all, on 1.16 nm², which makes 0.86 of the added species per nm². This is one patch of 1.2 nm² of one glass, whose sites differ from each other and from other patches'. The clean face is metastable, as a rearranged form of a slab of 105 atoms lies about 0.4 eV lower in r²SCAN+rVV10.", "definition": "A binding energy is the energy that takes one electron out of that atom's core shell, with the other electrons relaxed and the nuclei held, as in the main line of an X-ray photoelectron spectrum (XPS). It counts from the clean face's vacuum level, with the substrate's own lines held where they are on the clean face, as spectra are aligned in practice. A measured spectrum counts from the sample's Fermi level, and so lies several eV lower, so it's the distances between the lines here, the substrate's included, that compare with one. A shift is this line less the other, so that a positive one is a higher binding energy. Its initial-state part is the change in the depth of the shell's Kohn–Sham level without a hole, and its final-state part is the rest, which is negative where the hole is better screened. Satellites, multiplets and vibrations are left out.", "method": "Plane-wave PAW DFT in VASP 6.6.1, in r²SCAN, HSE06 and PBEsol, all on that one structure, with a cutoff of 450 eV, real-space projectors, Gaussian smearing of 0.05 eV, the Γ point, and the Coulomb kernel cut off across the vacuum. The PAW files are O, Zn, In_d, Ga_d, H, Hf_sv_GW and Cl_GW. Each energy is the difference of two self-consistent total energies, with and without the hole (ΔSCF). The hole is spherical and has no spin, and the rest of the core is frozen. The runs have no spin. The electron leaves the slab. Our own classical correction turns the thin slab, with a hole in every cell, into a thick solid with one hole. It treats the hole as a charge in a layered dielectric (after Komsa and Pasquarello, Phys. Rev. Lett. 110, 095505, 2013), whose permittivity is the slab's own answer to a field in r²SCAN. With a hole the bands' fillings are held, with few or no empty bands, so VASP's warnings of too few bands and of their order are expected. The energy is minimised until a step gains under 3 meV, or for at most 16 steps (twice, if those still gain over 30), in PBEsol from the ground state's orbitals, and then in each other functional from the last one's. That aims at the state which grows out of the ground state, though where the hole pulls an empty level down, electrons can drift into it. Charges are Bader's, from critic2, and count the hole's own. They're only a rough guide to a shift, since a hole makes its atom's basin swell, and the border between two atoms of one element moves easily. So a species' gain of Bader electrons overstates what the hole draws from the slab, most of all where its atom is bonded to the surface. A bond here is a distance within about 0.4 Å of the sum of two covalent radii.", "scale": "The calculation gives only differences, so each functional is made to match one measured line of each element, which no shift depends on: Hf 4f7/2 at 14.2 eV from the Fermi level in hafnium (as given by the X-Ray Data Booklet), with HSE06 made to match r²SCAN on HfCl4 gas instead; O 1s at 539.9 eV in H2O gas (as given by Ozaki et al., 2016); Cl 2p3/2 at 207.39 eV in HCl gas (as given by Beach, 1985); Ga 2p3/2 at 1116.4 eV from the Fermi level in gallium (as given by the X-Ray Data Booklet), with HSE06 made to match r²SCAN on GaMe3 gas instead; Zn 2p3/2 at 1021.8 eV from the Fermi level in zinc (as given by the X-Ray Data Booklet), with HSE06 made to match r²SCAN on ZnMe2 gas instead; In 3d5/2 at 443.9 eV from the Fermi level in indium (as given by the X-Ray Data Booklet), with HSE06 made to match r²SCAN on InMe3 gas instead. ", "known_errors": "Our lab check was on OH, water and small molecules on oxides, half of them on TiO₂. r²SCAN missed 14 measured shifts between two lines of one element in one sample by 0.30 eV on average, or 11% of their mean size (HSE06 by 0.31 eV and PBEsol by 0.29 eV), and by 1.1 at most, and had the right sign in 14 of the 14 of 0.2 eV or more. It missed 4 distances between lines of unlike elements by 0.34 eV on average, or 0.16% (HSE06 by 0.26 eV and PBEsol by 0.53 eV), and by 0.5 at most. That met our own marks. It had no case like this one, with such a species on this sort of substrate, so these values' errors may be larger. A transition metal's own line in a compound is less sure: r²SCAN missed 6 measured shifts of Ti, Cr, Fe and Co between gases by 0.45 eV on average, or 18% (HSE06 by 0.30 eV). The scale of Hf, Ga, Zn and In is set in a metallic crystal, and carries over to other materials less well. On such scales r²SCAN's binding energies of gases were off from measurements by -0.1 to +0.1 eV for Sn, -1.2 to -0.3 eV for Ti, -1.1 to -0.3 eV for Cr, +0.3 to +0.4 eV for Fe and +0.2 to +0.9 eV for Co (at most 0.3%), and no other element was tested. A distance between such a line and another element's has that error too, and shifts between like compounds should be surer. On the molecules by which we chose the PAW files, r²SCAN's shifts differed on average from those of all-electron PySCF, whose whole core relaxes, by 0.04 eV for Hf (2%; 3 molecules; 0.25 eV in the final-state part alone), 0.03 eV for O (2%; 8 molecules; 0.05 eV in the final-state part alone), 0.09 eV for Cl (3%; 7 molecules; 0.03 eV in the final-state part alone), 0.04 eV for Ga (2%; 4 molecules; 0.29 eV in the final-state part alone), 0.14 eV for Zn (6%; 3 molecules; 0.29 eV in the final-state part alone) and 0.04 eV for In (2%; 3 molecules; 0.08 eV in the final-state part alone). In tests on a few insulators and semiconductors, a line moved by 0.03 eV on average and 0.16 at most with the holes twice as far apart, at the same coverage (21 holes, in PBEsol); by 0.03 eV on average and 0.10 at most with a thicker slab (9 holes, in PBEsol); by 0.01 eV on average and 0.08 at most with a finer k-mesh (15 holes, in PBEsol); by 0.03 eV on average and 0.13 at most with a cutoff of 600 eV and exact projectors (9 holes, in r²SCAN). Between our thin slabs of one compound, the distance of the substrate's own lines from each other varies by up to about 0.4 eV (0.7 in SrTiO₃). No shift of a surface species from a free molecule was checked against measurements, and such a one also has the error of the face's vacuum level. The lines are for this coverage, and include the field of the species in the other cells. In three PBEsol tests outside metals, a quarter of the coverage moved a line by 0.14 to 0.37 eV, or 14 to 27% of the species' change to the vacuum level. A line also depends on its structure: bonds 0.02 Å shorter moved one molecule's Hf 4f by 0.22 eV.", "doubts_on_the_structure": ["Each line's atom is described by its bonds in the structure that was used."], "not_calculated": "The lines of 1 further sort of atom in or beside the species.", "substrate": {"about": "Its own lines are of a hole on one atom near the clean slab's middle, which is only 5 Å under its outermost atoms, moved by their initial-state shifts to the mean of that element's atoms there.", "binding_energy_eV": {"In 3d5/2": {"r²SCAN": 448.97, "HSE06": 449.05, "PBEsol": 448.82}, "Ga 2p3/2": {"r²SCAN": 1121.72, "HSE06": 1121.84, "PBEsol": 1121.49}, "Zn 2p3/2": {"r²SCAN": 1025.85, "HSE06": 1025.97, "PBEsol": 1025.75}, "O 1s": {"r²SCAN": 534.55, "HSE06": 534.54, "PBEsol": 534.64}}, "standard_deviation_of_those_atoms'_levels_in_r²SCAN_eV": {"In": 0.35, "Ga": 0.36, "Zn": 0.21, "O": 0.43}, "electronic_permittivity_in_the_slab's_middle_in_r²SCAN": 4.0, "change_of_the_vacuum_level_from_the_clean_face's_in_r²SCAN_eV": 1.16}, "lines": [{"line": "Hf 4f7/2", "atom": "Hf1", "which_is": "Hf in Cl2HHfO, bonded to O and 2 Cl, and to 3 O of the surface", "atoms_like_it_with_itself": 1, "bond_lengths_ang": {"O": [2.12], "Cl": [2.4, 2.49], "surface O": [1.96, 2.16, 2.26]}, "height_over_the_clean_face's_outermost_heavy_atom_ang": 0.3, "binding_energy_eV": {"r²SCAN": 21.12, "HSE06": 21.13, "PBEsol": 20.71}, "shifts": [{"from": "free HfCl4's Hf bonded to 4 Cl", "eV": {"r²SCAN": -3.15, "HSE06": -3.14, "PBEsol": -3.17}, "initial-state_part_in_r²SCAN_eV": -2.11, "final-state_part_in_r²SCAN_eV": -1.04}], "in_r²SCAN": {"bader_charge_without_and_with_the_hole_e": [2.57, 2.65], "species'_gain_of_bader_electrons_with_the_hole": 0.49, "correction_for_the_hole's_images_already_included_eV": 2.93}}, {"line": "O 1s", "atom": "O2", "which_is": "O in Cl2HHfO, bonded to H and Hf, and to Ga of the surface", "atoms_like_it_with_itself": 1, "bond_lengths_ang": {"H": [0.97], "Hf": [2.12], "surface Ga": [1.97]}, "hydrogen_bonds": ["donated to O, 1.89 Å from the H"], "height_over_the_clean_face's_outermost_heavy_atom_ang": -0.3, "binding_energy_eV": {"r²SCAN": 535.88, "HSE06": 535.86, "PBEsol": 535.87}, "shifts": [{"from": "the substrate's own line", "eV": {"r²SCAN": 1.34, "HSE06": 1.33, "PBEsol": 1.22}, "initial-state_part_in_r²SCAN_eV": 0.13, "final-state_part_in_r²SCAN_eV": 1.21}, {"from": "free H2O's O bonded to 2 H", "eV": {"r²SCAN": -4.02, "HSE06": -4.04, "PBEsol": -4.03}, "initial-state_part_in_r²SCAN_eV": -0.71, "final-state_part_in_r²SCAN_eV": -3.31}], "in_r²SCAN": {"bader_charge_without_and_with_the_hole_e": [-1.33, null], "species'_gain_of_bader_electrons_with_the_hole": 0.29, "correction_for_the_hole's_images_already_included_eV": 2.84}}, {"line": "Cl 2p3/2", "atom": "Cl3", "which_is": "Cl in Cl2HHfO, bonded to Hf", "atoms_like_it_with_itself": 2, "bond_lengths_ang": {"Hf": [2.49]}, "hydrogen_bonds": ["accepted from O, 2.38 Å from the H"], "height_over_the_clean_face's_outermost_heavy_atom_ang": 0.6, "binding_energy_eV": {"r²SCAN": 202.56, "HSE06": 202.57, "PBEsol": 202.57}, "shifts": [{"from": "free HfCl4's Cl bonded to Hf", "eV": {"r²SCAN": -3.56, "HSE06": -3.58, "PBEsol": -3.56}, "initial-state_part_in_r²SCAN_eV": -2.49, "final-state_part_in_r²SCAN_eV": -1.07}], "in_r²SCAN": {"bader_charge_without_and_with_the_hole_e": [-0.72, 0.03], "species'_gain_of_bader_electrons_with_the_hole": 0.2, "range_of_the_like_atoms'_initial-state_shifts_from_this_one_eV": [0.0, 0.2], "correction_for_the_hole's_images_already_included_eV": 2.96}}, {"line": "O 1s", "atom": "O4", "which_is": "surface O bonded to H and In, and to Hf of the species", "atoms_like_it_with_itself": 1, "bond_lengths_ang": {"H": [0.96], "In": [2.11], "species Hf": [2.16]}, "height_over_the_clean_face's_outermost_heavy_atom_ang": 0.2, "binding_energy_eV": {"r²SCAN": 536.49, "HSE06": 536.51, "PBEsol": 536.44}, "shifts": [{"from": "the substrate's own line", "eV": {"r²SCAN": 1.95, "HSE06": 1.98, "PBEsol": 1.8}, "initial-state_part_in_r²SCAN_eV": 0.67, "final-state_part_in_r²SCAN_eV": 1.28}], "in_r²SCAN": {"bader_charge_without_and_with_the_hole_e": [-1.32, -0.83], "correction_for_the_hole's_images_already_included_eV": 2.9}}, {"line": "Ga 2p3/2", "atom": "Ga5", "which_is": "surface Ga bonded to 4 O, and to O of the species", "atoms_like_it_with_itself": 1, "bond_lengths_ang": {"O": [1.88, 1.9, 1.94, 2.0], "species O": [1.97]}, "height_over_the_clean_face's_outermost_heavy_atom_ang": -2.2, "binding_energy_eV": {"r²SCAN": 1121.94, "HSE06": 1122.09, "PBEsol": 1121.72}, "shifts": [{"from": "the substrate's own line", "eV": {"r²SCAN": 0.22, "HSE06": 0.24, "PBEsol": 0.23}, "initial-state_part_in_r²SCAN_eV": -0.06, "final-state_part_in_r²SCAN_eV": 0.28}], "in_r²SCAN": {"bader_charge_without_and_with_the_hole_e": [1.95, 2.34], "correction_for_the_hole's_images_already_included_eV": 2.65}}, {"line": "Zn 2p3/2", "atom": "Zn6", "which_is": "surface Zn bonded to 4 O", "atoms_like_it_with_itself": 1, "bond_lengths_ang": {"O": [1.89, 1.95, 2.01, 2.03]}, "height_over_the_clean_face's_outermost_heavy_atom_ang": -2.5, "binding_energy_eV": {"r²SCAN": 1025.98, "HSE06": 1026.11, "PBEsol": 1025.89}, "shifts": [{"from": "the substrate's own line", "eV": {"r²SCAN": 0.13, "HSE06": 0.13, "PBEsol": 0.14}, "initial-state_part_in_r²SCAN_eV": -0.06, "final-state_part_in_r²SCAN_eV": 0.19}], "in_r²SCAN": {"bader_charge_without_and_with_the_hole_e": [1.3, 1.9], "correction_for_the_hole's_images_already_included_eV": 2.61}}, {"line": "O 1s", "atom": "O7", "which_is": "surface O bonded to Ga, Zn and In, and to Hf of the species", "atoms_like_it_with_itself": 1, "bond_lengths_ang": {"Ga": [1.94], "Zn": [1.95], "In": [2.3], "species Hf": [2.26]}, "height_over_the_clean_face's_outermost_heavy_atom_ang": -1.9, "binding_energy_eV": {"r²SCAN": 534.87, "HSE06": 534.85, "PBEsol": 534.96}, "shifts": [{"from": "the substrate's own line", "eV": {"r²SCAN": 0.32, "HSE06": 0.32, "PBEsol": 0.31}, "initial-state_part_in_r²SCAN_eV": 0.19, "final-state_part_in_r²SCAN_eV": 0.13}], "in_r²SCAN": {"bader_charge_without_and_with_the_hole_e": [-1.31, -0.82], "correction_for_the_hole's_images_already_included_eV": 2.69}}], "agreement_of_the_functionals": {"shifts_whose_sign_they_agree_on": 8, "shifts_whose_sign_they_disagree_on": 0, "their_mean_span": "0.05 eV, or 3% of the shifts' mean size"}, "clean_face's_top_atoms'_binding_energies_in_r²SCAN_eV": ["O bonded to H, Ga and In, 2.7 Å deep: 535.99", "O bonded to H, Ga and In, 0.3 Å deep: 537.20", "Ga bonded to 4 O, 2.0 Å deep: 1121.90", "Ga bonded to 4 O, 2.5 Å deep: 1122.23", "Zn bonded to 4 O, 1.8 Å deep: 1026.25", "O bonded to H and Ga, 0.0 Å deep: 536.09", "O bonded to H and Ga, 0.4 Å deep: 536.46", "O bonded to H and 2 Zn, 1.8 Å deep: 536.45", "O bonded to H, In and Zn, 0.5 Å deep: 535.83", "Ga bonded to 5 O, 1.8 Å deep: 1122.26"], "structure": {"about": "In Å, with z along the outward normal. The atoms with lines are numbered, and the rest of the species and the slab's nearest atoms follow.", "cell_ang": [[10.829, 0.0, 0.0], [0.318, 10.751, 0.0], [0.0, 0.0, 25.0]], "atoms": ["Hf1 0.00 0.00 0.00", "O2 -0.78 1.89 -0.54", "Cl3 -2.41 -0.53 0.34", "O4 2.13 0.40 -0.02", "Ga5 -0.93 1.92 -2.51", "Zn6 3.00 -2.11 -2.81", "O7 0.29 0.44 -2.20", "Cl 0.38 0.31 2.35", "H -1.45 2.43 -0.08", "H 2.43 0.55 0.88", "O -2.73 1.47 -2.82", "O -2.20 4.13 -0.39", "O 3.00 -0.23 -2.94", "O -0.17 3.66 -2.57", "O 4.08 -3.55 -2.06", "Zn -0.16 -1.44 -2.47", "O 0.30 -1.85 -0.55", "O -0.42 1.69 -4.42", "O 1.14 -2.85 -2.99", "O 4.15 -2.13 -4.48", "In 3.15 1.33 -1.61", "In 1.44 0.64 -4.18", "H -3.98 -2.17 -0.36", "H 4.70 -3.32 -1.35", "H -2.80 4.77 0.00", "Ga -0.85 4.89 -1.32", "H 2.98 -4.95 -2.61", "Zn 5.27 -3.70 -3.62", "H 2.25 3.30 0.14", "O 2.66 3.18 -0.72", "Ga -0.63 3.34 -5.26", "O -1.98 -1.58 -2.92", "Ga 4.45 -0.34 -4.95"]}, "run_times": ["the ground state of a slab in VASP, in PBEsol and then r²SCAN and then HSE06, with its answer to a field (109 atoms): 2,009 s on 16 vCPUs (AMD EPYC).", "a core hole of a slab in VASP, in PBEsol and then r²SCAN and then HSE06, 7 runs (109 atoms): 1,267 to 1,759 s each on 16 vCPUs (AMD EPYC, Intel Xeon)."]}